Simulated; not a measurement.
{"formula": "NbSbO4", "space_group": "Cm", "property": "Bader charges", "method": {"name": "r²SCAN, with Bader's analysis of the density", "program": "our DFT code", "known_error": "In our tests on over 100 crystals, our DFT code's and VASP's mean charges of an element differed by 0.01 e in the median, and by about 0.3 e at most, in perchlorates, where our DFT code's match a calculation with all the electrons."}, "notes": ["Sites are numbered by element in the order of the structure's list, and are given only where an element's atoms differ by 0.05 e or more.", "A Bader charge is not an oxidation state: in a salt it's usually smaller, and in an alloy it also counts how the atoms share the space.", "Our own script averages the atoms' charges, and gives any maximum of the density on a bond between two like atoms of a non-metal or metalloid to those atoms.", "The values leave out spin–orbit coupling.", "The remaining notes are on the crystal's structure and ground state.", "The gap in r²SCAN is typically 20 to 30% too narrow, by our tests."], "values": {"mean_charges_e": {"Nb": 2.84, "Sb": 2.02, "O": -1.21}, "charges_of_unlike_sites_e": {"O1": -1.12, "O2": -1.2, "O3": -1.26, "O4": -1.28}, "mean_basin_volumes_Å3": {"Nb": 9.7, "Sb": 20.8, "O": 15.2}}, "structure": {"cell": {"a": 11.539, "b": 3.87, "c": 4.136, "beta": 93.16}, "sites": [["Nb", "2a", 0, 0, 0], ["Sb", "2a", 0.2919, 0, 0.6607], ["O", "2a", -0.0001, 0, 0.4308], ["O", "2a", 0.1609, 0, 0.9525], ["O", "2a", 0.4581, 0, 0.9196], ["O", "2a", 0.8236, 0, 0.8555]], "relaxed_in": "r²SCAN", "starting_structure": "a calculated one from the Alexandria database"}, "ground_state": {"method": "r²SCAN", "program": "our DFT code", "energy_above_hull_meV_per_atom": 66, "magnetic_order": "none"}, "notes_on_the_results": {"notes": ["The remaining notes are on the crystal's structure and ground state.", "The crystal lies 66 meV per atom above another structure of this formula, a measured one (COD 1530606) in space group Pna2_1."]}, "run_times": {"this_property": ["Our DFT code, r²SCAN single point with Bader charges (6 atoms, 405 k-points): 17 s on 4 vCPUs (AMD EPYC)."]}}